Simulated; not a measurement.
{"material": "amorphous SiO₂/largely crystalline HfO₂ with an oxide layer of 75% Gd and 25% Be", "family": "dipole layers between amorphous silica and largely crystalline hafnia", "design": {"dopant": "Be", "codopant": "Gd", "share": 75}, "added_cations_1e14_per_cm2": {"Be": 1.81, "Gd": 5.44}, "method": "Learned potentials made this structure. NEP89 quenched the two films, and PET-MAD relaxed them, and then, with every mass set to 25 u, melted the middle of the stack at 5000 K, held it at 3200 K for 4.5 ps, cooled it to 1400 K in 9 ps and then to 100 K, and relaxed it. r²SCAN in VASP at 420 eV (PAW, Γ point, dipole correction) then relaxed it for up to 12 steps, towards 0.12 eV/Å. Atoms tagged 0 stayed where the potentials put them, and those tagged 2 moved as one body. A threshold shift is the vacuum step of a blank, which is the same stack with a layer of HfO₂, less this stack's. The learned potential is poor for open 4f shells, so it melted Y in place of Gd, and only the DFT relaxation tells the two apart. There Gd is trivalent, with its 4f electrons held in the core, so their levels are left out of the gap. Our DFT code has no PAW file of Eu, Gd or Yb with 4f in the core, so VASP calculated these cells. The undoped ones are our DFT code's.", "check_against_measurements": "This method missed its check: for six elements, differences between mean shifts were 0.32 V off, where 0.25 was allowed and predicting no change gives 0.44. That supports a large change's direction, and not its size. The other quantities are unchecked. No measured shift was compared for Be. Measured with Gd alone, in other stacks: about −0.35 V from a cap of unknown dose, though +0.11 V without the gate's silicon overlayer (Caraveo-Frescas et al., Applied Physics Letters, 2012).", "limits": "There is no silicon channel, gate metal or fixed charge, and the layer was put at the interface by hand. The potentials have no explicit long-range electrostatics. PET-MAD's energies favour large dipoles more than r²SCAN's do, so it probably exaggerates differences between layers. The slab's free faces can set its gap. The melt's height is fixed by an assumed volume for each oxide, which the added thickness mostly repeats.", "note": "This is one small glass. Its step scatters from glass to glass by 0.6 to 1.2 V, depending on the layer, so only the mean of many is a prediction. A state's shares are of its weight inside VASP's PAW spheres, and another division would give other shares.", "zero_of_the_shifts": "The blank only adds HfO₂ to HfO₂, which should shift nothing, yet its vacuum step lies 0.26 ± 0.05 V from that of the stack with no layer, for an unknown cause. So the zero of these shifts is unsure by about that much, and those from the blank were mostly more negative than the measured ones.", "threshold_shift_of_all_cells_V": {"mean": -0.339, "standard_error": 0.062, "cells": 125, "mean_from_the_stack_with_no_layer": -0.072}, "r2SCAN": {"vacuum_step_hafnia_less_silica_eV": -1.308, "slab_gap_eV": 4.265, "highest_filled_state_shares": {"O": 0.97, "Si": 0.0, "Hf": 0.0, "Gd": 0.01, "Be": 0.01}, "lowest_empty_state_shares": {"O": 0.16, "Si": 0.0, "Hf": 0.81, "Gd": 0.03, "Be": 0.0}, "threshold_shift_V": -0.109, "largest_force_left_eV_per_angstrom": 0.072, "dopants": {"Be": {"effective_coordination_number": 3.5, "oxygen_bond_angstrom": 1.607, "share_of_its_oxygens_on_Si": 0.75, "share_of_its_oxygens_on_Hf": 0.38}, "Gd": {"effective_coordination_number": 4.88, "oxygen_bond_angstrom": 2.276, "share_of_its_oxygens_on_Si": 0.57, "share_of_its_oxygens_on_Hf": 0.57}}, "Si_O_Si_bridges": 38, "oxygens_on_one_Si": 20, "O_O_bonds": 0}, "structure_from_the_learned_potentials": {"cell_angstrom": [10.5, 10.5, 29.0], "elements": "O O O O O O Si O O O O O Si Si O O Si O O Si O O Si Si O O O Si O Si Si O O O O O Si O O O Si O O Si Si Si O Si Si Si Si Si O O Si Si O O O O O Si O O Si O O O O O O O Hf O Hf Hf O Hf Hf Hf O Hf O O O O O O O Hf Hf O Hf Hf O O O O Hf O O O Hf O O O O Hf O O O O O Hf O O O Hf Hf Hf O Hf O O O Hf Hf O O O O O O O O O O Hf Hf O O O Hf O O Gd O O O O Be Gd Gd Gd O Be O O O Gd O O Gd", "tags": "1101110100001111010000111111010101100110101000101111100111111001100000012111212122221221212121112122112121121112211121111222212211221222212111221111111111111111111", "positions_angstrom": [[8.446, 4.334, 11.451], [4.481, 8.926, 12.602], [5.738, 10.232, 6.316], [3.957, 5.063, 10.376], [2.501, 3.334, 11.778], [4.247, 0.128, 10.747], [6.43, 6.566, 7.545], [1.849, 7.423, 11.885], [1.25, 0.537, 7.43], [0.655, 1.933, 5.309], [3.642, 8.702, 6.755], [6.142, 5.999, 9.066], [4.022, 0.49, 14.902], [4.847, 6.346, 9.967], [10.063, 1.165, 9.031], [6.553, 0.06, 12.431], [0.728, 7.141, 7.946], [2.212, 1.668, 9.537], [9.621, 7.134, 5.399], [8.644, 1.46, 8.284], [10.139, 5.967, 7.703], [3.02, 0.403, 5.637], [4.036, 3.69, 11.259], [8.229, 2.158, 15.305], [9.729, 2.662, 15.525], [8.48, 1.665, 11.304], [9.934, 6.559, 11.702], [0.915, 2.957, 11.773], [0.461, 9.756, 5.204], [5.293, 7.476, 12.802], [0.999, 1.764, 8.466], [4.51, 2.548, 10.158], [2.16, 6.698, 7.293], [0.814, 7.363, 9.535], [4.931, 3.915, 12.594], [4.944, 6.432, 6.83], [1.363, 0.512, 5.813], [8.103, 2.796, 9.107], [7.08, 9.407, 17.56], [7.773, 0.113, 8.058], [3.785, 1.186, 9.595], [8.379, 9.39, 5.887], [8.734, 5.386, 13.801], [7.14, 9.61, 6.944], [4.124, 10.233, 6.694], [3.674, 7.267, 7.465], [4.214, 0.838, 13.318], [10.28, 2.947, 6.294], [0.478, 7.674, 11.073], [8.773, 5.593, 18.945], [0.06, 10.373, 12.458], [8.845, 2.987, 10.552], [0.011, 3.245, 10.442], [0.056, 8.493, 7.35], [9.87, 8.713, 5.897], [4.976, 10.471, 12.182], [9.085, 10.459, 13.156], [1.194, 9.723, 13.406], [3.196, 1.764, 15.469], [0.658, 1.408, 12.208], [6.636, 7.679, 13.605], [9.252, 5.818, 6.347], [8.962, 2.128, 6.832], [5.502, 6.948, 11.309], [9.525, 5.148, 12.402], [9.746, 4.379, 5.703], [3.961, 7.389, 9.06], [6.796, 8.162, 7.608], [7.65, 5.815, 6.752], [4.055, 0.388, 8.187], [0.745, 3.134, 7.609], [10.459, 9.228, 11.25], [5.168, 6.634, 22.266], [8.633, 4.005, 19.336], [3.323, 0.283, 19.347], [5.656, 5.652, 17.323], [5.168, 2.75, 23.739], [6.558, 8.297, 19.169], [3.418, 4.046, 23.369], [9.285, 9.816, 17.279], [1.668, 2.75, 23.742], [6.919, 9.297, 23.367], [10.418, 0.267, 21.981], [6.918, 2.796, 21.785], [1.767, 1.606, 20.18], [5.171, 8.002, 23.737], [5.168, 10.442, 23.791], [8.934, 9.236, 19.263], [3.416, 2.795, 21.784], [1.889, 8.886, 16.51], [3.418, 9.296, 23.367], [0.328, 4.167, 12.776], [6.916, 4.046, 23.369], [1.55, 5.54, 17.994], [4.806, 9.362, 19.597], [1.676, 4.444, 16.347], [3.418, 0.268, 21.977], [7.039, 3.144, 15.865], [8.666, 6.632, 22.267], [10.422, 8.046, 21.781], [5.141, 7.482, 17.871], [8.558, 1.586, 20.181], [10.418, 9.294, 23.368], [5.806, 3.956, 18.482], [3.419, 5.519, 21.98], [9.136, 6.651, 20.112], [4.951, 1.78, 20.174], [1.668, 6.632, 22.265], [1.99, 9.287, 19.811], [10.272, 1.314, 18.086], [7.448, 6.338, 18.305], [8.669, 8.001, 23.738], [8.668, 10.443, 23.796], [6.822, 2.552, 19.557], [1.824, 7.239, 15.001], [3.323, 9.526, 15.036], [10.419, 2.794, 21.787], [10.296, 2.482, 19.648], [0.167, 8.326, 19.746], [3.194, 3.394, 19.733], [2.569, 7.274, 17.629], [5.169, 1.383, 22.266], [3.419, 8.045, 21.782], [1.668, 5.192, 23.792], [5.168, 5.192, 23.794], [2.552, 8.311, 13.475], [1.668, 1.382, 22.269], [8.67, 2.751, 23.742], [6.462, 1.402, 18.008], [3.457, 5.179, 18.815], [8.664, 5.192, 23.795], [6.917, 5.518, 21.979], [1.59, 6.728, 20.031], [6.922, 8.047, 21.781], [1.668, 8.0, 23.736], [6.921, 0.27, 21.979], [1.669, 10.441, 23.794], [3.536, 7.577, 19.476], [10.417, 4.046, 23.371], [6.868, 5.817, 15.756], [5.252, 6.822, 20.216], [0.233, 8.337, 17.696], [8.67, 1.383, 22.27], [10.416, 5.518, 21.981], [1.225, 3.941, 19.262], [2.858, 5.149, 14.645], [4.549, 4.614, 15.869], [5.483, 0.45, 15.675], [8.057, 0.631, 15.989], [8.838, 8.468, 15.731], [7.938, 1.094, 12.555], [7.507, 9.521, 14.337], [6.661, 4.322, 13.97], [1.072, 1.94, 16.371], [4.102, 6.691, 13.594], [6.635, 0.272, 16.94], [3.298, 2.2, 18.202], [9.929, 5.659, 17.765], [7.701, 2.169, 13.749], [4.989, 2.545, 16.748], [2.987, 10.17, 17.542], [0.512, 10.316, 16.115], [8.892, 6.356, 15.805]]}, "structure_after_r2SCAN": {"cell_angstrom": [10.5, 10.5, 29.0], "elements": "O O O O O O Si O O O O O Si Si O O Si O O Si O O Si Si O O O Si O Si Si O O O O O Si O O O Si O O Si Si Si O Si Si Si Si Si O O Si Si O O O O O Si O O Si O O O O O O O Hf O Hf Hf O Hf Hf Hf O Hf O O O O O O O Hf Hf O Hf Hf O O O O Hf O O O Hf O O O O Hf O O O O O Hf O O O Hf Hf Hf O Hf O O O Hf Hf O O O O O O O O O O Hf Hf O O O Hf O O Gd O O O O Be Gd Gd Gd O Be O O O Gd O O Gd", "tags": "1101110100001111010000111111010101100110101000101111100111111001100000012111212122221221212121112122112121121112211121111222212211221222212111221111111111111111111", "positions_angstrom": [[8.375, 4.327, 11.448], [4.383, 8.871, 12.619], [5.738, 10.232, 6.316], [3.931, 5.021, 10.328], [2.424, 3.326, 11.766], [4.148, 0.077, 10.751], [6.43, 6.566, 7.545], [1.785, 7.386, 11.893], [1.25, 0.537, 7.43], [0.655, 1.933, 5.309], [3.642, 8.702, 6.755], [6.142, 5.999, 9.066], [3.867, 0.391, 14.914], [4.825, 6.317, 9.959], [10.062, 1.169, 9.03], [6.44, 0.051, 12.411], [0.728, 7.141, 7.946], [2.194, 1.664, 9.538], [9.621, 7.134, 5.399], [8.644, 1.46, 8.284], [10.139, 5.967, 7.703], [3.02, 0.403, 5.637], [3.967, 3.673, 11.255], [8.102, 2.083, 15.384], [9.6, 2.578, 15.636], [8.394, 1.67, 11.33], [9.876, 6.535, 11.664], [0.841, 2.933, 11.776], [0.461, 9.756, 5.204], [5.183, 7.42, 12.825], [0.999, 1.764, 8.466], [4.476, 2.508, 10.196], [2.16, 6.698, 7.293], [0.802, 7.367, 9.53], [4.814, 3.907, 12.617], [4.944, 6.432, 6.83], [1.363, 0.512, 5.813], [8.062, 2.773, 9.106], [6.874, 9.312, 17.6], [7.773, 0.113, 8.058], [3.755, 1.157, 9.604], [8.379, 9.39, 5.887], [8.678, 5.376, 13.787], [7.14, 9.61, 6.944], [4.124, 10.233, 6.694], [3.674, 7.267, 7.465], [4.07, 0.748, 13.333], [10.28, 2.947, 6.294], [0.43, 7.656, 11.063], [8.599, 5.475, 18.965], [-0.016, 10.339, 12.458], [8.776, 2.978, 10.562], [-0.06, 3.237, 10.448], [0.056, 8.493, 7.35], [9.87, 8.713, 5.897], [4.865, 10.416, 12.19], [9.001, 10.409, 13.136], [1.117, 9.686, 13.407], [3.036, 1.669, 15.467], [0.581, 1.381, 12.201], [6.526, 7.609, 13.632], [9.252, 5.818, 6.347], [8.962, 2.128, 6.832], [5.424, 6.894, 11.333], [9.462, 5.142, 12.388], [9.746, 4.379, 5.703], [3.961, 7.389, 9.06], [6.796, 8.162, 7.608], [7.65, 5.815, 6.752], [4.055, 0.388, 8.187], [0.745, 3.134, 7.609], [10.405, 9.206, 11.236], [4.943, 6.513, 22.271], [8.443, 3.884, 19.344], [3.102, 0.137, 19.371], [5.571, 5.552, 17.292], [4.942, 2.629, 23.744], [6.335, 8.174, 19.163], [3.192, 3.925, 23.374], [9.113, 9.744, 17.348], [1.443, 2.629, 23.746], [6.694, 9.176, 23.372], [10.193, 0.146, 21.986], [6.692, 2.675, 21.79], [1.542, 1.478, 20.203], [4.945, 7.881, 23.742], [4.942, 10.321, 23.796], [8.736, 9.084, 19.298], [3.191, 2.674, 21.789], [1.69, 8.756, 16.524], [3.193, 9.175, 23.372], [0.261, 4.15, 12.78], [6.69, 3.925, 23.374], [1.393, 5.388, 17.998], [4.578, 9.234, 19.592], [1.553, 4.386, 16.319], [3.193, 0.147, 21.982], [6.898, 3.072, 15.902], [8.441, 6.511, 22.272], [10.196, 7.926, 21.785], [4.954, 7.327, 17.879], [8.317, 1.482, 20.207], [10.193, 9.173, 23.373], [5.663, 3.878, 18.473], [3.194, 5.398, 21.985], [8.944, 6.512, 20.152], [4.727, 1.68, 20.186], [1.442, 6.511, 22.27], [1.768, 9.159, 19.834], [10.045, 1.112, 18.165], [7.278, 6.245, 18.348], [8.443, 7.88, 23.743], [8.442, 10.322, 23.801], [6.602, 2.459, 19.575], [1.641, 7.168, 14.977], [3.168, 9.431, 15.082], [10.194, 2.673, 21.792], [10.056, 2.344, 19.676], [-0.039, 8.17, 19.757], [2.93, 3.222, 19.756], [2.356, 7.155, 17.664], [4.944, 1.262, 22.271], [3.194, 7.924, 21.787], [1.442, 5.071, 23.797], [4.942, 5.071, 23.798], [2.442, 8.25, 13.502], [1.442, 1.261, 22.274], [8.444, 2.63, 23.747], [6.272, 1.309, 18.039], [3.216, 4.991, 18.871], [8.439, 5.071, 23.8], [6.691, 5.397, 21.984], [1.385, 6.597, 20.057], [6.696, 7.926, 21.786], [1.442, 7.88, 23.741], [6.695, 0.149, 21.984], [1.444, 10.32, 23.799], [3.324, 7.459, 19.49], [10.192, 3.925, 23.376], [6.827, 5.74, 15.776], [5.021, 6.709, 20.235], [0.036, 8.243, 17.712], [8.445, 1.262, 22.275], [10.19, 5.397, 21.986], [0.976, 3.744, 19.169], [2.731, 5.016, 14.562], [4.442, 4.563, 15.848], [5.328, 0.356, 15.687], [7.903, 0.567, 16.073], [8.682, 8.447, 15.758], [7.855, 1.058, 12.564], [7.373, 9.5, 14.353], [6.598, 4.28, 13.986], [0.958, 1.82, 16.497], [3.984, 6.656, 13.622], [6.456, 0.178, 16.98], [3.079, 2.049, 18.219], [9.781, 5.567, 17.819], [7.62, 2.076, 13.809], [4.805, 2.474, 16.762], [2.759, 10.034, 17.577], [0.345, 10.205, 16.152], [8.869, 6.34, 15.807]]}, "run_times": ["melt and quench of 2 cells with the learned potential PET-MAD, 64 runs (163 atoms): 2,070 to 7,181 s each on 4 vCPUs (AMD EPYC, Intel Xeon).", "r²SCAN relaxation in VASP, 127 runs (163 atoms): 736 to 7,932 s each on 16 vCPUs (AMD EPYC, Intel Xeon).", "HSE06 single point in VASP, 4 runs (163 atoms): 1,262 to 3,246 s each on 16 vCPUs (AMD EPYC)."]}